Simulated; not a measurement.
{"formula": "Fr2RbTaTe4", "space_group": "I-42m", "property": "spin–orbit splittings at the band edges", "method": {"name": "r²SCAN with spin–orbit coupling", "program": "dft", "known_error": "In our tests on 11 semiconductors with no atom heavier than tellurium, r²SCAN's split-off energies were typically 5% under the measured ones (in Carrier and Wei, arXiv:cond-mat/0403409), while its gaps are usually too narrow, and its spin splittings have had only one test against measurement (Sakano et al., arXiv:1205.3005)."}, "notes": ["The bands, and so the gap, were made self-consistent with spin–orbit coupling, with no atom moved.", "Coordinates of k are in the reciprocal axes of the conventional cell.", "The remaining notes are on the crystal's structure and ground state.", "Nearly all the compounds of Fr from which the hull is built are copies of like elements' compounds, so a missing competing phase is likelier than usual.", "The gap in r²SCAN+rVV10 is typically 20 to 30% too narrow, by our tests.", "With spin–orbit coupling a gap in r²SCAN+rVV10 is usually too narrow, so it needn't be nearer the real one than the gap without."], "values": {"r²SCAN_gap_without_the_coupling_eV": 1.72, "r²SCAN_gap_with_the_coupling_eV": 1.58, "valence_top_at": "zone-boundary point k = (1, 0, 0)", "conduction_bottom_at": "zone-boundary point k = (1, 0, 0)", "valence_split_off_energy_eV": 0.39, "valence_spin_splitting_meV": 0, "valence_spin_splitting_coefficient_α_eV_Å": "under 0.05", "conduction_spin_splitting_meV": 2, "conduction_spin_splitting_coefficient_α_eV_Å": 0.09}, "structure": {"cell": {"a": 9.261, "c": 8.704}, "sites": [["Fr", "4c", 0, 0.5, 0], ["Rb", "2a", 0, 0, 0], ["Ta", "2b", 0, 0, 0.5], ["Te", "8i", 0.1634, 0.1634, 0.3257]], "relaxed_in": "r²SCAN+rVV10", "starting_structure": "a guess, made by putting other elements into another crystal's structure, with its cell estimated from like compounds, by learned potentials and a fit to DFT's volumes"}, "ground_state": {"method": "r²SCAN+rVV10", "program": "dft", "energy_above_hull_meV_per_atom": 13, "magnetic_order": "none"}, "notes_on_the_results": {"notes": ["Without the coupling, the valence edge at the zone-boundary point k = (1, 0, 0) has three levels within 91 meV. With it, the second pair of levels there lies 52 meV lower than the first, and the third 428 meV lower. That fits one threefold level which the crystal field has split, with a split-off energy of 394 meV, though the levels' orbitals weren't examined.", "Without the coupling, the conduction edge isn't a threefold level that lies clear of the other bands, so it gets no split-off energy.", "Spins at the valence edge: the band's two branches lie within 1 meV of each other. Near the zone-boundary point k = (1, 0, 0) they have no splitting that is linear in k, or one with a coefficient under 0.05 eV Å. The fit gives about 0.021, which is too small to be resolved here.", "Spins at the conduction edge: the band's two branches lie 1.9 meV apart. The edge lies 0.010 Å⁻¹ from the zone-boundary point k = (1, 0, 0), where time reversal makes them meet, and under 1 meV lower than the band there. Near that point they part by 2αk, with a linear coefficient α of 0.09 eV Å across [0 0 1] and next to nothing along it. The spins turn the opposite way to k as k goes round the point, in Dresselhaus's pattern. Their component along any one axis makes up at most 50% of their squared length, with each direction of k weighted by its splitting squared. Rashba's pattern makes up 0% of the spins' squared length, with the same weights."]}, "run_times": {"this_property": ["r²SCAN single point, 2 runs (8 atoms): 18 s (3×3×3 k-mesh) and 39 s (5×5×5 k-mesh) on 4 vCPUs (Intel Xeon).", "r²SCAN single point with band energies, 2 runs (8 atoms, 3×3×3 k-mesh): 21 s (bands at 3 k-points) and 62 s (bands at 38 k-points) on 4 vCPUs (Intel Xeon).", "r²SCAN+SOC single point with band energies (8 atoms, 3×3×3 k-mesh, with a search for the band edges over many further k-points): 2.6 min on 16 vCPUs (Intel Xeon).", "Together these used 51 vCPU-minutes."]}}